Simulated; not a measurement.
{"formula": "Ra2OIF", "space_group": "C2/m", "property": "relaxed structure and formation energy", "method": {"name": "r²SCAN+rVV10", "program": "dft", "known_error": "On compounds with a large volume per atom in our tests, it missed measured formation enthalpies by 0.06 eV per atom and volumes by 1.7% on average."}, "notes": ["A learned potential took the relaxation's first steps, and DFT finished it. No distortion of lower symmetry was looked for, except any that an order of spins or orbitals brings, so the crystal may be unstable against one.", "The values with spin–orbit coupling rest on a further run, with no atom moved. All the others leave it out.", "The hull is built from a list of measured and predicted phases of these elements, in the same method. Most of those were relaxed by a learned potential and then loosely by DFT, which in a few left the potential's cell as it was.", "A label such as Ra1 counts that element's sites, in the structure's order.", "The formation energy is relative to bcc Ra, O₂ molecules, solid I₂ and F₂ molecules.", "Our list of phases has no other structure of this formula, so none was compared.", "Nearly all the compounds of Ra from which the hull is built are copies of like elements' compounds, so a missing competing phase is likelier than usual.", "Radium has no stable isotope, so this crystal is radioactive.", "The gap in r²SCAN+rVV10 is typically 20 to 30% too narrow, by our tests."], "structure": {"cell": {"a": 14.601, "b": 4.456, "c": 10.944, "beta": 120.28}, "sites": [["Ra", "4i", 0.0377, 0, 0.3064], ["Ra", "4i", 0.3478, 0, 0.9384], ["O", "4i", 0.4668, 0, 0.8229], ["I", "4i", 0.33, 0, 0.3643], ["F", "4i", 0.1528, 0, 0.9293]], "relaxed_in": "r²SCAN+rVV10", "before_relaxation": {"source": "a guess, made by putting other elements into another crystal's structure, with its cell estimated from like compounds, by learned potentials and a fit to DFT's volumes", "space_group": "C2/m", "cell": {"a": 14.798, "b": 4.493, "c": 11.101, "beta": 120.48}, "sites": [["Ra", "4i", 0.047, 0, 0.3062], ["Ra", "4i", 0.3508, 0, 0.9456], ["O", "4i", 0.4617, 0, 0.8254], ["I", "4i", 0.3374, 0, 0.3578], ["F", "4i", 0.1453, 0, 0.9222]]}}, "values": {"formation_energy_eV_per_atom": -2.957, "energy_above_hull_meV_per_atom": 0, "cohesive_energy_eV_per_atom": 4.66, "band_gap_eV": 2.87, "gap_is_direct": false, "least_direct_gap_eV": 3.08, "density_g_per_cm3": 6.63, "volume_Å3_per_atom": 30.74, "magnetic_order": "none", "formation_energy_with_spin_orbit_eV_per_atom": -2.953, "band_gap_with_spin_orbit_eV": 2.83, "least_direct_gap_with_spin_orbit_eV": 3.04, "dimensions_of_bonding": 3, "is_polar": false, "nearest_neighbours_Å": {"Ra–O": 2.61, "Ra–F": 2.66, "Ra–I": 3.74}, "neighbours": {"Ra1": "2 O at 2.62 Å, 1 F at 2.67 Å and 5 I (2 at 3.83, 1 at 3.99 and 2 at 4.06 Å) [RaO₂FI₅ square antiprism]", "Ra2": "2 O at 2.61 and 2.65 Å, 3 F (2 at 2.66 and 1 at 2.80 Å) and 2 I at 3.74 Å", "O": "4 Ra (1 at 2.61, 2 at 2.62 and 1 at 2.65 Å)", "I": "7 Ra at 3.74 to 4.06 Å", "F": "4 Ra (2 at 2.66, 1 at 2.67 and 1 at 2.80 Å)"}, "shortest_distances_of_other_pairs_Å": {"Ra–Ra": 3.94}, "lowest_mixture_of_other_formulas": [{"formula": "Ra2OI2", "space_group": "Ibam", "share_of_atoms": 0.5, "formation_energy_eV_per_atom": -2.395, "structure_is_by_analogy": true}, {"formula": "RaF2", "space_group": "Fm-3m", "share_of_atoms": 0.3, "formation_energy_eV_per_atom": -4.109}, {"formula": "RaO", "space_group": "P6_3/mmc", "share_of_atoms": 0.2, "formation_energy_eV_per_atom": -2.607, "structure_is_by_analogy": true}], "energy_above_that_mixture_meV_per_atom": -6}, "notes_on_the_results": {"notes": ["Through its 2 O, 5 I and 1 F, Ra1 shares faces with 4 Ra, edges with 9 Ra, and corners with 8 Ra. Through its 2 O, 2 I and 3 F, Ra2 shares a face with 1 Ra, edges with 10 Ra, and corners with 4 Ra.", "The relaxed crystal is itself among the listed phases, one built by analogy with a form of Ba₂OIF.", "No moments survive from a start with parallel spins.", "The band gap is indirect, from the zone-boundary point k = (0.5, 0.5, 0) to Γ. The least direct gap lies at Γ. Here k is in the reciprocal axes of the conventional cell."]}, "run_times": {"relaxation_and_ground_state": ["The learned potential PET-MAD, first guess at the structure, which DFT may not use (10 atoms): 9 s on 4 vCPUs (AMD EPYC).", "r²SCAN+rVV10 single point, 3 runs (10 atoms): from 37 s (20 k-points) to 2.2 min (30 k-points, spin-polarised) on 4 vCPUs (Intel Xeon), summing to 4.7 min.", "r²SCAN+rVV10 relaxation (10 atoms, 30 k-points, 8 steps): 79 s on 16 vCPUs (Intel Xeon).", "r²SCAN+rVV10 single point with band energies (10 atoms, 30 k-points, bands at 87 k-points): 22 s on 16 vCPUs (Intel Xeon).", "r²SCAN+rVV10 single point with band energies (10 atoms, 30 k-points, bands at 28 k-points): 46 s on 4 vCPUs (Intel Xeon).", "r²SCAN+rVV10+SOC single point with band energies (10 atoms, 20 k-points, bands at 12 k-points): 65 s on 16 vCPUs (Intel Xeon).", "Together these used 67 vCPU-minutes."]}}